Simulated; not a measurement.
{"material": "amorphous N₅₀Ta₃₆Si₁₄", "nominal_atomic_percent": {"N": 50.0, "Si": 14.0, "Ta": 36.0}, "how_its_cells_were_made": "The learned potential PET-MAD-S 1.6 cooled 6 melts of about 100 atoms (starting temperature 3600 to 3900 K) at 79 to 86 K/ps, with its pressure corrected to DFT's, to 45% of their starting temperature, and then to 300 K in a few ps. VASP, in r²SCAN at one k-point, without spin, then relaxed each glass's atoms and volume at 0 K. Springs keep nitrogen atoms from pairing while a cell is hot, so a real melt might lose that nitrogen as gas. So fast a quench leaves more disorder than a real glass has, and the composition may really crystallise or unmix. A quench can leave far fewer Si–N bonds than a sputtered film has.", "cell": "Number 3 of 6. One cell's values scatter about the glass's.", "atoms_in_the_cell": {"N": 50, "Si": 14, "Ta": 36}, "structure": {"method": "A learned potential's quench, relaxed in r²SCAN by VASP.", "cubic_cell_side_angstrom": 10.715, "positions_angstrom": {"N": [[6.86, 7.05, 3.74], [6.83, 9.97, 4.21], [9.82, 7.51, 0.91], [6.68, 3.56, 5.39], [2.64, 2.35, 8.68], [3.06, 4.99, 1.14], [6.65, 5.09, 2.16], [3.34, 5.61, 9.13], [2.24, 10.53, 7.03], [10.37, 9.86, 1.46], [0.35, 8.65, 6.75], [4.94, 0.98, 5.57], [2.63, 9.56, 10.68], [1.77, 7.92, 1.74], [8.83, 5.0, 0.58], [9.8, 1.42, 2.79], [4.81, 10.24, 2.05], [5.9, 5.97, 5.87], [10.19, 9.56, 4.22], [6.46, 2.83, 0.08], [4.42, 7.55, 0.49], [4.89, 8.7, 5.77], [2.77, 0.27, 4.01], [9.95, 4.51, 8.82], [1.89, 2.99, 3.55], [6.88, 9.66, 10.02], [7.43, 0.04, 1.58], [3.35, 3.06, 5.94], [4.17, 0.23, 9.09], [4.99, 4.06, 7.96], [9.87, 6.42, 3.41], [0.37, 3.25, 1.01], [3.09, 8.13, 7.62], [4.0, 2.17, 0.62], [7.17, 7.66, 1.08], [1.38, 7.49, 4.46], [3.87, 5.74, 3.85], [0.36, 0.96, 5.51], [7.51, 4.81, 7.81], [8.54, 8.42, 6.39], [1.16, 6.65, 10.03], [6.56, 7.71, 7.92], [1.71, 0.93, 1.56], [0.84, 3.49, 7.15], [2.6, 5.75, 6.34], [8.93, 2.31, 0.15], [0.47, 1.14, 9.5], [4.88, 3.27, 2.89], [4.01, 8.3, 3.35], [10.24, 5.97, 6.26]], "Si": [[10.09, 10.34, 9.02], [9.82, 7.44, 7.08], [8.49, 3.27, 5.57], [5.01, 5.2, 9.37], [7.72, 6.4, 8.42], [8.55, 2.55, 3.32], [9.41, 3.54, 1.32], [10.08, 4.42, 7.04], [6.27, 0.94, 7.8], [8.52, 1.57, 7.5], [1.55, 9.13, 7.89], [0.32, 6.03, 4.67], [2.14, 5.19, 10.33], [6.18, 4.53, 6.78]], "Ta": [[4.73, 9.8, 0.0], [0.05, 8.17, 2.81], [9.73, 10.3, 6.27], [8.67, 10.45, 3.31], [6.37, 8.73, 2.63], [7.0, 1.15, 5.19], [2.81, 4.24, 7.56], [2.54, 4.56, 4.69], [0.73, 8.66, 10.61], [2.37, 3.06, 1.52], [1.45, 9.58, 5.06], [8.59, 9.16, 0.53], [0.91, 1.46, 7.45], [4.94, 9.24, 7.72], [8.26, 6.37, 2.15], [6.15, 7.6, 10.03], [4.89, 2.35, 9.44], [5.77, 1.4, 1.82], [7.7, 9.58, 8.09], [4.62, 10.11, 4.22], [3.77, 1.15, 7.17], [5.81, 5.09, 3.97], [7.46, 0.98, 10.22], [3.28, 7.43, 5.39], [9.72, 6.35, 9.91], [5.26, 4.12, 1.08], [8.03, 3.89, 9.64], [2.53, 0.91, 10.25], [2.67, 9.82, 2.15], [10.48, 1.05, 0.77], [0.73, 3.3, 9.5], [3.42, 6.91, 2.06], [3.86, 2.13, 4.2], [6.7, 7.82, 5.68], [0.97, 1.23, 3.64], [3.07, 7.63, 9.51]]}}, "density": {"method": "The volume that VASP's r²SCAN gave after the learned potential's quench.", "known_error": "Against 31 measured amorphous metals it was 3% high on average, and its root-mean-square error in a change was 9%.", "g_per_cm3": 10.3}, "resistivity": {"method": "Calculated by the Kubo–Greenwood formula, in r²SCAN without spin, by our plane-wave PAW DFT code, at 500 eV on a shifted 3×3×3 mesh. The formula's delta function is broadened to a half-width of 0.1 eV at 1/e of its height. The conductivity is averaged over the axes. The structure is VASP's relaxed one, with no thermal motion, so the temperature enters only by the Fermi function. Spin–orbit coupling, localisation beyond the cell, and a real sample's impurities, voids and surfaces are left out.", "known_error": "Our check covered only alloys that are at least half metal, which this isn't. One paper's six films of Ta, W or Mo, with over half Si and N, came out at 0.4 to 1.1 of their measured values.", "cautions": ["Some of these results are doubtful; see the notes after them."], "at_300_k_microohm_cm": 607.0, "at_other_broadenings_microohm_cm": {"0.05 eV": 830.0, "0.2 eV": 629.0, "0.4 eV": 546.0}, "notes_on_the_results": {"cautions": ["Halving or doubling the broadening changes it by over a fifth, so it isn't converged."]}}, "density_of_states": {"method": "Our sums over the same levels, in r²SCAN without spin, by our plane-wave PAW DFT code, each broadened by exp(−x²/s²) with s = 0.15 eV, and counting both spins.", "known_error": "It wasn't checked against measurements. A measured Sommerfeld coefficient is larger than the bare one, by the electrons' coupling to vibrations and spins.", "at_the_fermi_level_per_ev_and_atom": 0.22}, "run_times": ["r²SCAN ground state and Kubo–Greenwood sums in our DFT code (100 atoms): 154 s on 16 vCPUs (AMD EPYC)."]}